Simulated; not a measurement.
{"formula": "AlN", "space_group": "P6_3mc", "property": "the elastic constants, and the bulk, shear and Young's moduli", "method": {"name": "small strains, starting from the crystal as relaxed in LAK", "program": "VASP 6.6.1", "run_in": "LAK", "as_run": ["VASP strained the relaxed crystal, in LAK."], "in_general": "The cell is strained slightly along each independent direction, its atoms are relaxed, and the elastic constants are read from the stresses, in the ground state's own method and magnetic order. The moduli are Hill's means for a dense polycrystal at 0 K. They say how a perfect crystal gives at first, and nothing of when it yields or breaks. Our DFT code, VASP or ABINIT gives the forces and stresses, and our own scripts fit the constants to them. Outside our DFT code they also relax the atoms, and they correct VASP's stress for its cutoff."}, "notes": ["VASP strained the relaxed crystal, in LAK."], "structure": {"cell": {"a": 3.112, "c": 4.993}, "sites": [["Al", "2b", "1/3", "2/3", 0], ["N", "2b", "1/3", "2/3", 0.3813]], "relaxed_in": "LAK", "starting_structure": "a measured one from the Crystallography Open Database"}, "values": {"bulk_modulus_in_GPa": 208, "shear_modulus_in_GPa": 140, "Young's_modulus_in_GPa": 342}, "notes_on_the_results": {"notes": ["Elastic constants in GPa (atoms relaxed under strains of about 1%, x along a and y in the plane of a and b): C₁₁ = 415, C₁₂ = 131, C₁₃ = 97.1, C₃₃ = 398, C₄₄ = 129.", "A polycrystal, by Hill's mean: bulk modulus 208 GPa, shear modulus 140 GPa, Young's modulus 342 GPa, Poisson's ratio 0.23."]}, "run_times": {"this_calculation": ["The learned potential PET-OMat, finite-difference Hessian to precondition DFT's relaxation, 4 runs (4 atoms): 12 to 14 s each on 4 vCPUs (AMD EPYC), summing to 52 s.", "VASP, LAK relaxation in a fixed cell for the elastic constants, 4 runs (4 atoms, 486 k-points): from 46 s (2 steps) to 94 s (3 steps) on 4 vCPUs (AMD EPYC), summing to 4.9 min.", "Together these used 23 vCPU-minutes."]}}